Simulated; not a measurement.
{"formula": "ScRh6SiAs3", "space_group": "P-6m2", "property": "optical response and colour of a metal", "method": {"name": "r²SCAN", "program": "dft", "known_error": "In our tests on 21 metals, its reflectance near 633 nm missed the measured one by 4 percentage points in the median, but by 19 to 28 in copper, TiN and AuAl₂, and in an earlier test by 38 in VN."}, "notes": ["The spectrum is that of independent particles, without local fields or spin–orbit coupling. The free electrons' damping isn't calculated, but taken as 0.1 eV. The transitions between bands are smeared by 0.1 eV, and their lifetimes, which would smooth peaks and dips, are left out.", "A reflectance is a flat surface's at normal incidence, and the colour is that of its mirror reflection in daylight. They and ε are means over polarisations. The film is free-standing and has that mean ε, and the sunlight is AM1.5G. The sphere is far smaller than the wavelength, and a value for a range is a mean over photon energy.", "The lowest plasmon is taken as the first energy at which ε₁ rises through zero with an ε₂ under 2, or under 5 if that zero is sharp. The strongest peak of energy loss can lie far higher. Over 8 eV ε₁ often grazes zero, so the plasmon can be many eV wide, and another zero could have counted. Its energy hasn't been tested against measurement."], "values": {"unscreened_plasma_energy_of_free_electrons_eV": 2.95, "least_unscreened_plasma_energy_over_polarisations_eV": 2.74, "polarisation_of_plasmon_and_onset": "across c", "lowest_plasmon_eV": 21.3, "interband_onset_eV": null, "reflectance_percent": {"450 nm": 50, "550 nm": 50, "633 nm": 51, "650 nm": 51}, "permittivity_at_633_nm": {"ε1": 6.3, "ε2": 22}, "interband_ε2": {"0.5 eV": 49, "0.75 eV": 34, "1 eV": 20, "1.25 eV": 24, "1.5 eV": 24, "2 eV": 22, "3 eV": 16, "5 eV": 9.8}, "colour_CIELAB": {"L*": 76, "a*": 2, "b*": 0, "C*": 2}, "sunlight_absorbed_by_an_opaque_piece_percent": 47, "daylight_through_a_10_nm_film_percent": 23, "width_of_hyperbolic_range_eV": 0.0, "absorption_of_a_small_sphere_in_water_um2_per_um3": {"400 to 700 nm": 12, "700 to 1350 nm": 4.9}, "mean_interband_ε2_from_800_to_2500_nm": 28}, "structure": {"cell": {"a": 7.146, "c": 3.7}, "sites": [["Sc", "1a", 0, 0, 0], ["Rh", "3j", 0.5322, 0.4678, 0], ["Rh", "3k", 0.1988, 0.8012, 0.5], ["Si", "1c", "1/3", "2/3", 0], ["As", "3k", 0.8125, 0.1875, 0.5]], "relaxed_in": "r²SCAN", "starting_structure": "a guess, made by putting other elements into another crystal's structure, and relaxing or resizing it with learned potentials"}, "ground_state": {"method": "r²SCAN", "program": "dft", "energy_above_hull_meV_per_atom": 0, "magnetic_order": "none"}, "notes_on_the_results": {"notes": ["The free electrons' plasma energy is 2.95 eV (3.0 across c and 2.7 along c). The plasmon is given for light polarised across c, where the crystal conducts best. That polarisation's ε₁ first rises through zero at 0.90 eV, but with an ε₂ of 27 that is too damped to count as a plasmon. The lowest zero that is sharp, or has little loss, is the plasmon at 21.30 eV.", "For light polarised across c, the ε₂ of the transitions between bands is already over 1 at 0.3 eV, the lowest energy that is looked at, so no onset is given. A clear window, in which it stays under 1 just above the plasmon, is looked for only where the plasmon lies under 5 eV.", "The absorption of a small sphere of it in water has no strong, clear peak between 0.5 and 5 eV, but rises to 50 μm² per μm³ by 5 eV. The sphere's plasmon needs ε₁ near −3.5 and a small ε₂.", "From 3.48 eV to 3.95 eV, ε₁ is negative for one polarisation and positive for another, and that is the widest of several such stretches. But to count as hyperbolic it has to be larger in size than ε₂ in both, and no such range is 0.05 eV wide. Within that stretch it comes nearest at 3.76 eV, where ε is −1.3 + 12i across c and 1.9 + 13i along c."]}, "run_times": {"this_property": ["r²SCAN single point with independent-particle optics (11 atoms, 432 k-points, 169 bands, k·p interpolation between the k-points): 2.0 min on 4 vCPUs (AMD EPYC)."]}}